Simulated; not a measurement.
{"formula": "BaZn2Si2O7", "space_group": "Cmcm", "property": "point defect", "of": {"defect": "Si on Zn's site"}, "method": {"name": "HSE06 supercell at one k-point, with the atoms held where r²SCAN left them after a search in PBEsol, and corrected for its size", "program": "VASP 6.6.1, with our DFT code for the band gap and the permittivities, and pydefect 0.10.1 for the correction", "known_error": "This sort of defect wasn't checked systematically, but donors' levels deeper than 0.1 eV were 0.3 eV from measured ones on average, and anion vacancies' 0.5 eV."}, "notes": ["Charges from +2 to 0 were calculated, in a supercell of 72 atoms whose images lie 10.1 Å apart. There, at one mean-value k-point, away from Γ, VASP relaxed ten defect structures with PBEsol, and then, with r²SCAN, the best at each charge that the defect held. A relaxation stops, often at its first step in the second functional, once it is predicted to gain under 4 meV more in the first or 8 meV in the second, and that gain is counted. One that runs out of steps may have up to 50 meV left. The size correction (after Kumagai and Oba) uses a static permittivity of 8.1 to 10.4 by axis.", "Only the nearest neighbours are listed, so longer bonds may be left out.", "The remaining notes are on the crystal's structure and ground state.", "The gap in r²SCAN is typically 20 to 30% too narrow, by our tests."], "caution": "Some of these results are doubtful; see the notes after them.", "structure": {"cell": {"a": 12.96, "b": 7.838, "c": 6.625}, "sites": [["Ba", "4c", 0, 0.2335, 0.25], ["Zn", "8e", 0.2747, 0, 0], ["Si", "8g", 0.1187, 0.7962, 0.25], ["O", "4c", 0, 0.881, 0.25], ["O", "8g", 0.1929, 0.9663, 0.25], ["O", "16h", 0.1317, 0.3104, 0.5445]], "relaxed_in": "r²SCAN", "starting_structure": "a calculated one from the Materials Project"}, "values": {"host_band_gap_eV": 5.27, "stable_charges": null, "transition_levels": [{"charges": "+2/0", "above_valence_band_eV": null, "below_conduction_band_eV": null}]}, "ground_state": {"method": "r²SCAN", "program": "our DFT code", "energy_above_hull_meV_per_atom": 0, "magnetic_order": "none"}, "notes_on_the_results": {"notes": ["VASP then ran HSE06 on three of the defect's structures and on the perfect cell, with the atoms held. Those are the states that were stable in r²SCAN or might become so, and the hybrid hasn't tested any other charge. The valence-band top is the perfect cell's highest level, moved by r²SCAN's step from its k-point to the true top, and the gap of 5.3 eV is HSE06's by our DFT code.", "As the Fermi level rises through the gap, the defect's charge seems to go from +2 to 0. (+2/0) isn't settled: at a charge of +1, the study in r²SCAN, with self-interaction taken out, traps its electron, and the hybrid binds it less than that study does, and by under 0.6 eV if at all, on a structure from that study. Whatever that state's energy, the charges +2 and 0 cross 4.40 eV above the valence-band top and 0.87 eV below the conduction-band bottom. The charge of 0 may not be stable at all, since the state at a charge of +1 may lie lower. No negative state was found to be stable in the gap.", "Counting from the valence-band top, the study from r²SCAN's energies, in the same gap, has (+2/0) at 4.33 eV.", "At a charge of +2, it has 4 O at 1.63 to 1.66 Å, where Zn had 4 O at 1.94 to 1.98 Å. At a charge of 0, it has 3 O at 1.67 to 1.70 Å, where Zn had 4 O at 1.94 to 1.98 Å (of which 1 O is now 3.28 Å away), and lies 1.0 Å off the site, and one O atom has moved 1.1 Å off its site.", "At a charge of 0 at least one starting structure didn't settle, or rearranged the whole cell, and is left out. No run was made at a negative charge, since the search stops where PBEsol shows no level of the defect's own for more electrons, so such a state isn't ruled out.", "These further numbers aren't settled. A state at a charge of +1 isn't counted, since a carrier is bound less than in r²SCAN with its self-interaction taken out. If it is counted, then by HSE06's own states, at +2, +1 and 0, the metastable (+2/+1) lies 0.23 eV below the conduction-band bottom.", "HSE06 often makes so wide a gap too narrow, by a few tenths of an eV or, in the widest, by over 2 eV, so levels may lie further from one edge or both than is given, and one just inside the true gap may be missed.", "The remaining notes are on the crystal's structure and ground state.", "The crystal's relaxation began in space group Cmc2_1 with 24 atoms in the primitive cell, and ended within 0.03 Å of the higher symmetry of space group Cmcm."]}, "run_times": {"this_property": ["Our DFT code, r²SCAN single point (24 atoms, 36 k-points): 12 s on 4 vCPUs (AMD EPYC).", "Our DFT code, HSE06 single point with band energies (24 atoms, 3×3×3 k-mesh, bands at 1 k-point): 62 s on 16 vCPUs (AMD EPYC).", "Our DFT code, r²SCAN single point with band energies (24 atoms, 64 k-points, bands at 4 k-points): 19 s on 4 vCPUs (AMD EPYC).", "Our DFT code, r²SCAN DFPT Γ-point phonons, permittivity and Born charges with their ground state (24 atoms, 36 k-points, further k-points of its own for the field's response): 44 s on 16 vCPUs (AMD EPYC).", "pydefect, finite-size charge corrections, 14 runs: 2 to 6 s each on 4 vCPUs, summing to 45 s.", "Its runs, timed or not, include those on the perfect crystal, and the semilocal search for the defect's structures."]}}